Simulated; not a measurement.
{"molecule": "PbMe", "what": "The cross section and rate for the ionisation of methyllead by electrons, with its polarisability, in the gas", "formula": "CH3Pb", "ligands": {"Me": "methyl"}, "about": "Each species is calculated as one molecule in vacuum, in its lowest form found. Molecules are chosen to fill series, and some have never been made.", "series": ["The ions of MMe, in the gas", "The ions of PbX, in the gas", "The ions of PbMeₙ, in the gas"], "method": {"structure": "The lowest form found of the neutral, a doublet, from starts that the learned potential OrbMol-v2 proposed. It was relaxed in ωB97X-D3(BJ), in PySCF.", "cross_section": "The binary-encounter-Bethe (BEB) model of Kim and Rudd (Phys. Rev. A 50, 3954), a formula with no fitted constant, on the binding and kinetic energies of Hartree–Fock orbitals from PySCF 2.15.1. Those are in def2-TZVP. The level with the largest share (94%) of the orbital that ωB97X-D3(BJ)'s ion lacks is moved to ωB97M-V's vertical ionisation energy, as is any that lies above that, and the others keep Hartree–Fock's energies, which are often too deep. The rates depend strongly on those levels, so they're rougher than the peak. It's the total over all the ions that a collision gives, but leaves out excitation followed by autoionisation. Orbitals of like energies are listed together. Atoms beyond Ne have that basis uncontracted, and SBKJC core potentials, after Huo and Kim (Chem. Phys. Lett. 319, 576). Ionisation from those cores is left out. Pb's 5d shell would add 13% to PbF2's peak.", "on_G₀W₀'s_levels": "The same sum, on ωB97X-D3(BJ)'s orbitals in that basis, with their binding energies from PySCF's G₀W₀ (density-fitted, by analytic continuation), and with no level moved. Each estimates a band of the photoelectron spectrum, without spin–orbit coupling, though beyond about 20 eV a real band often breaks up into satellites. Levels that DFT puts deeper than 40 eV only keep DFT's energies, and are marked so. A level's make-up is Löwdin's, in the free atoms' orbitals. Each spin has levels of its own, which only roughly stand for the ion's multiplets.", "dipole_and_polarisability": "ωB97M-V without its VV10 term, in PySCF, with all electrons in x2c-TZVPPall and diffuse functions. The polarisability is the electronic part alone, from the dipole in small static fields."}, "checks_against_measurements": ["On 13 measured peak cross sections of main-group molecules (etchants, CO2 and halides of Si, Ga, Ge and Sn), BEB on Hartree–Fock's levels is off by a mean of 1.54 Å² (20.6%), and it misses the limits that were set beforehand (20% in values, 50% in their differences, and 85% of those with the right sign). Its mean signed error is -9.8%, and its largest is 3.71 Å². Its differences between related molecules are 38% off, and 10 of the 11 that are clearly not zero have the right sign. On those 13, BEB on G₀W₀'s levels is off by 22.7%, and misses the limits too. On 7 more (alcohols, oxides of nitrogen and C2H2), which are too few to judge, the two are off by 12.5% and 20.6%, or 16.1% and 19.5% with a rough value for SiMe4.", "The rates, and the cross sections away from the peak, aren't checked.", "On 240 measured photoelectron bands up to 20 eV, of 50 small closed-shell molecules with no metal (matched in order), G₀W₀ is off by a mean of 0.24 eV (1.6%) and at most 1.0 eV, which passes the limit of 3% that was set beforehand. On 58 measured first bands of closed shells, many with heavy atoms, G₀W₀ is off by a mean of 0.15 eV (1.3%) and at most 0.5 eV, which passes the limit of 3% that was set beforehand. Radicals' aren't checked.", "On 16 measured polarisabilities (of hydrides, halides, three metallocenes and OsO4), ωB97M-V is off by a mean of 0.31 Å³ (3.6%), which passes the limit of 6% that was set beforehand, as do its trends. It had no case like this one, so this counts as unchecked."], "vertical_ionisation_energy_eV": {"ωB97M-V": 6.75, "PBE0-D3(BJ)": 6.78, "r²SCAN-D4": 6.86, "B2GP-PLYP-D3(BJ)": 6.74, "CCSD(T)": 6.76}, "Hartree–Fock_orbitals_[binding_eV,kinetic_eV,electrons]": [[6.5, 8.1, 1, "moved to the ionisation energy"], [8.7, 19.5, 1], [8.9, 19.8, 1], [14.6, 25.0, 4], [15.2, 11.8, 1], [16.6, 10.5, 1], [24.8, 31.6, 2], [304.7, 435.9, 2]], "BEB_cross_section_Å²": {"8 eV": 0.433, "10 eV": 1.35, "12 eV": 2.29, "15 eV": 3.38, "20 eV": 5.25, "30 eV": 7.28, "50 eV": 8.27, "70 eV": 8.04, "100 eV": 7.3, "200 eV": 5.28, "500 eV": 2.89, "1000 eV": 1.71}, "its_peak": {"eV": 52, "Å²": 8.28}, "BEB_rate_coefficient_for_Maxwellian_electrons_m³_per_s": {"kT = 2 eV": {"value": 1.4e-15, "with_the_methods'_highest_and_lowest_ionisation_energies": [1.3e-15, 1.4e-15]}, "kT = 3 eV": {"value": 6.3e-15, "with_the_methods'_highest_and_lowest_ionisation_energies": [6e-15, 6.3e-15]}, "kT = 5 eV": {"value": 2.5e-14, "with_the_methods'_highest_and_lowest_ionisation_energies": [2.4e-14, 2.5e-14]}, "kT = 10 eV": {"value": 8.6e-14, "with_the_methods'_highest_and_lowest_ionisation_energies": [8.4e-14, 8.6e-14]}}, "on_G₀W₀'s_levels": {"G₀W₀_levels_[binding_eV,kinetic_eV,electrons,make-up]": [[6.5, 8.4, 1, "96% Pb 6p"], [8.7, 20.9, 1, "48% C 2p, 31% Pb 6p"], [8.9, 21.1, 1, "50% C 2p, 31% Pb 6p"], [13.7, 25.5, 4, "58% C 2p, 38% H 1s"], [14.8, 11.2, 1, "75% Pb 6s, 21% C 2p"], [15.6, 11.0, 1, "78% Pb 6s"], [21.7, 32.0, 2, "51% C 2s, 40% H 1s"], [278.7, 435.5, 2, "99% C 1s", "DFT's"]], "BEB_cross_section_Å²": {"8 eV": 0.578, "10 eV": 1.51, "12 eV": 2.46, "15 eV": 3.68, "20 eV": 5.69, "30 eV": 7.85, "50 eV": 8.84, "70 eV": 8.57, "100 eV": 7.76, "200 eV": 5.59, "500 eV": 3.06, "1000 eV": 1.8}, "its_peak": {"eV": 51, "Å²": 8.84}, "BEB_rate_coefficient_for_Maxwellian_electrons_m³_per_s": {"kT = 2 eV": 1.6e-15, "kT = 3 eV": 7e-15, "kT = 5 eV": 2.7e-14, "kT = 10 eV": 9.2e-14}, "agreement": "Its first level, at 6.48 eV, is 1% above ωB97M-V's vertical ionisation energy without its spin–orbit shift. Its peak is 7% above that on Hartree–Fock's levels, and its rate at kT = 3 eV is 12% above theirs."}, "in_ωB97M-V": {"dipole_moment_D": 0.27, "mean_polarisability_Å³": 10.4}, "atoms_in_ωB97X-D3(BJ)_Å": "Pb 0.000 0.000 0.000; C -0.379 1.135 -1.926; H -1.463 1.144 -2.087; H 0.086 0.647 -2.784; H -0.039 2.170 -1.861", "run_times": ["ωB97X-D3(BJ) relaxations of a neutral species, with its vibrations, and its single points in four functionals and with spin–orbit coupling, and its ions at that structure, its Hartree–Fock orbitals and its dipole in small fields, in PySCF (5 atoms): 387 s on 4 vCPUs (AMD EPYC).", "ωB97X-D3(BJ) single points of a neutral and its cation, with the neutral's Hartree–Fock orbitals and G0W0 levels, in PySCF (5 atoms): 18 s on 4 vCPUs (AMD EPYC)."]}